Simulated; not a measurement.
{"material": "amorphous B₂Si₂O₇ on GaN", "family": "amorphous insulators on GaN and silicon carbide", "design": {"channel": "GaN", "host": "B", "guest": "Si", "share": 0.5, "nitrogen": 0}, "what": "band alignment of amorphous B₂Si₂O₇ on GaN(0001)", "method": "The line-up is the mean of 10 stacks in r²SCAN, and the insulator's edges are the median of 6 vibrating cells in dielectric-dependent PBE0. All were quenched with the learned potential PET-MAD. The channel's edges are HSE06's, with spin–orbit coupling. The code is our DFT code, but for the channel's lattice and spin–orbit shift and the permittivity, which are VASP's. The interfaces are abrupt, with no interlayer. A stack has a gap if r²SCAN gives it over 0.3 eV at its one k-point. The others are averaged in, and the barriers are unsound if they are the majority. The optical permittivity is from r²SCAN in VASP.", "check_against_measurements": {"summary": "Barriers for holes were compared with 18 photoemission values from three groups, mostly of simple oxides on GaN. A change of insulator within one group's values was 0.63 eV off, against 1.03 eV for predicting no change, but among the metal oxides alone it was hardly better than predicting no change. Barriers for electrons failed the same check (1.6 eV off, no better than no change), and oxynitrides, the interface's own dipole and the other properties are unchecked.", "properties": {"barrier for holes": {"bar": "missed, with an error in a change of 0.63 eV, where 0.5 was allowed and predicting no change gives 1.03", "least_change_taken_as_resolved": "0.65 eV"}}, "failed": {"barrier for electrons": "an error in a change of 1.63 eV, against a bar of 0.50 and 1.60 for predicting no change"}}, "known_limit": "Against 12 measured cases on GaN and SiC, ten of this method's conduction edges were within about 0.8 eV, as often high as low. MgO's was about 3 eV too low, and that of an oxide of Al and Ti 1.5 eV too high. So a change in the barrier for electrons between insulators was no better than predicting none.", "caveats": ["By our own rule, a cell is partly crystallised if its cations' strongest Bragg peak is over half a perfect crystal's. Glassy ones have 0.15 to 0.4 of it, and some lie between.", "The hybrid's gaps of these glasses can miss those of real films by about 2 eV either way. Silica's is 9.9 eV against a measured 8.9 (Afanas'ev and Stesmans, 2000), and MgO's barriers on GaN are 2.3 eV for holes and 0.1 for electrons, against a measured 1.2 and 2.8 (Supardan and colleagues, 2019)."], "against_photoemission": "This very pair wasn't compared. In the check's SiO₂ on GaN, the barrier for holes is within 0.1 eV of the median of 2 series of measurements (whose values span 1.2 eV). This design may miss by another amount.", "percent_of_stacks_with_a_gap": 90.0, "channel_gap_ev": 3.154, "values": {"electron_barrier_ev": 4.136, "hole_barrier_ev": 3.136, "insulator_gap_ev": 10.426, "density_g_cm3": 1.89, "optical_permittivity": 2.024}, "standard_errors_of_sampling": {"electron_barrier_ev": 0.156, "hole_barrier_ev": 0.165, "insulator_gap_ev": 0.081, "density_g_cm3": 0.034, "optical_permittivity": 0.024}, "partly_crystallised_but_counted_with_the_rest": {"stacks": "0 of 10", "cells_of_the_glass": "0 of 6"}, "definitions": "The barrier for holes is the channel's valence edge less the insulator's, and that for electrons is the insulator's conduction edge less the channel's. By our own rule, the glass's valence edge passes over one filled level for every 20 anions, which in oxides usually puts it 0.2 to 0.7 eV under the highest, and with nitrogen can put it further. Its conduction edge passes over up to as many empty levels that are spread over fewer than ten atoms.", "run_times": ["r²SCAN and HSE06 on the channel's crystal in our DFT code (4 atoms): 11 s on 16 vCPUs (Intel Xeon).", "melt, quench and vibrations of the glass with PET-MAD, 6 runs (121 atoms): 1,122 to 1,188 s each on 4 vCPUs (Intel Xeon).", "r²SCAN relaxation of the glass in our DFT code, 6 runs (121 atoms): 136 to 361 s each on 16 vCPUs (AMD EPYC, Intel Xeon).", "levels of the glass in our DFT code, once with HSE06 and twice with dielectric-dependent PBE0, 6 runs (121 atoms): 180 to 384 s each on 16 vCPUs (AMD EPYC, Intel Xeon).", "melt and quench of the insulator on the channel with PET-MAD, 10 runs (309 atoms): 1,429 to 2,361 s each on 16 vCPUs (AMD EPYC).", "r²SCAN relaxation of the stack in our DFT code, 10 runs (399 atoms): 293 to 725 s each on 16 vCPUs (AMD EPYC, Intel Xeon)."]}